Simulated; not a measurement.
{"formula": "Nb2VRu3", "space_group": "P4/mmm", "property": "orbital make-up of the electronic states", "method": {"name": "r²SCAN, with Löwdin's projections of the states", "program": "our DFT code", "known_error": "In our tests on 61 crystals, our DFT code and VASP agreed within 0.05 eV on a centre and 1 point on a share nine times in ten, but another choice of orbitals often changes a share by 10 to 60% of itself, and typically moves a centre by 0.1 eV, or by 0.3 for an early metal's d and 0.7 for a metal's p."}, "notes": ["Our DFT code projects the states on free atoms' orbitals, made orthogonal by Löwdin's method, and our own script averages over energy, so counts and shares are approximate.", "A shell's centre is the mean energy of the middle 80% of its filled states, over all its element's atoms, and its marks are the means around their 10% and 90% points. Its count includes its share of the bonds, so a formally empty shell has one too.", "Energies are from the Fermi level, and states are counted down to −12 eV, or −17 for Nb 4d and V 3d. A shell may have gaps between its marks, so its centre is a mean and needn't be a level. Weight in a distant band can pull a mark far out, and the centre too.", "Densities of states are of both spins, and are converged to about 5%, except beside narrow peaks and in dips. Those at the Fermi level are averaged over about 0.1 eV, so beside a steep edge they take in its tail.", "The rest of the states lies in shells that aren't named, such as most elements' outer s, or in no orbital, as between the atoms. Most metals' empty p shells aren't projected on, so their neighbours' counts and shares take in part of that weight."], "structure": {"cell": {"a": 2.972, "c": 10.164}, "sites": [["Nb", "2g", 0, 0, 0.3268], ["V", "1a", 0, 0, 0], ["Ru", "1d", 0.5, 0.5, 0.5], ["Ru", "2h", 0.5, 0.5, 0.1419]], "relaxed_in": "r²SCAN", "starting_structure": "a calculated one from the Alexandria database"}, "values": {"filled_shells": {"Nb 4d": {"electrons_per_atom": 4.1, "centre_eV": -2.78, "lower_mark_eV": -4.8, "upper_mark_eV": -0.4}, "V 3d": {"electrons_per_atom": 3.8, "centre_eV": -2.98, "lower_mark_eV": -5.0, "upper_mark_eV": -0.7}, "Ru 4d": {"electrons_per_atom": 7.3, "centre_eV": -3.09, "lower_mark_eV": -4.9, "upper_mark_eV": -1.1}}, "states_at_the_fermi_level_per_eV_per_atom": 0.96, "mean_states_per_eV_per_atom_in_ranges_from_the_fermi_level": {"−1.5 to 0 eV": 0.74, "−0.3 to 0 eV": 1.01, "0 to 0.3 eV": 0.94, "0 to 1.5 eV": 1.27}, "shares_at_the_fermi_level_percent": {"Ru 4d": 40, "Nb 4d": 36, "V 3d": 14, "the rest": 9}, "states_at_the_fermi_level_per_eV_per_atom_of_its_element": {"Nb 4d": 1.05, "V 3d": 0.83, "Ru 4d": 0.78}}, "ground_state": {"method": "r²SCAN", "program": "our DFT code", "energy_above_hull_meV_per_atom": 57, "magnetic_order": "none"}, "notes_on_the_results": {"notes": ["Within 1.5 eV of the Fermi level the density of states, per eV and atom and averaged over about 0.1 eV, is highest (1.61) at +1.45 eV. Within 1.5 eV of the Fermi level it is lowest (0.48) at −0.85 eV."]}, "run_times": {"this_property": ["Our DFT code, r²SCAN single point with density of states (6 atoms, 576 k-points, 3,388-point k-mesh for the density of states): 1.8 min on 4 vCPUs (Intel Xeon)."]}}